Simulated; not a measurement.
{"formula": "PtSeS", "space_group": "P3m1", "property": "infrared spectrum", "method": {"name": "r²SCAN+rVV10, from the harmonic vibrations at Γ and the Born charges, with the response to a field in r²SCAN", "program": "dft", "known_error": "In our tests of r²SCAN on 200 measured infrared and Raman lines of 41 crystals, half of the frequencies were within 1.6% and nine in ten within 7%, soft ones worst, but no intensity was compared with a measurement."}, "notes": ["By symmetry, the optical modes are 2A1 + 2E, seen in both Raman and infrared spectra.", "Only a few kinds of bond are examined in naming a mode's motion, so it may also stretch others.", "The lines are at their harmonic, transverse frequencies. Stability away from Γ wasn't calculated. Intensities are areas, averaged over directions and for a mole of the formula as it's written. A relative one has the largest as 100. Brackets give the direction of the field that is absorbed. Only the main shares of the kinetic energy are given.", "The values leave out spin–orbit coupling."], "caution": "Some of these results are doubtful; see the notes after them.", "values": {"infrared_active_lines": 4, "strongest_line_cm-1": null}, "structure": {"cell": {"a": 3.641, "c": 5.179}, "sites": [["Pt", "1a", 0, 0, 0], ["Se", "1b", "1/3", "2/3", 0.256], ["S", "1c", "2/3", "1/3", 0.7678]], "relaxed_in": "r²SCAN+rVV10", "starting_structure": "a calculated one from the Materials Project"}, "ground_state": {"method": "r²SCAN+rVV10", "program": "dft", "energy_above_hull_meV_per_atom": 11, "magnetic_order": "none"}, "notes_on_the_results": {"notes": ["In r²SCAN+rVV10 the gap is only 0.24 eV, under the 0.3 eV that we ask of an infrared spectrum. So the spectrum's numbers are only as calculated, and none but the number of lines counts as a value.", "The Born charges, as means over directions and each element's atoms, are 2.08 for Pt, −0.45 for Se and −1.62 for S. A line's dipole needn't follow from the mean Born charges, since their principal values run from −0.22 to 3.23 for Pt, from −0.96 to 0.56 for Se and from −2.27 to −0.33 for S.", "The remaining notes are on the crystal's structure and ground state.", "In r²SCAN+rVV10, a gap as narrow as this crystal's is often half the real one, or less."]}, "run_times": {"this_property": ["r²SCAN+rVV10 finite-difference Γ-point phonons with their ground state (3 atoms, 700 k-points): 20 s on 16 vCPUs (AMD EPYC).", "r²SCAN DFPT permittivity and Born charges with their ground state (3 atoms, 700 k-points, further k-points of its own for the field's response): 63 s on 4 vCPUs (AMD EPYC).", "Together these used 9.5 vCPU-minutes."]}}